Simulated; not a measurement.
{"material": "amorphous Nb₀.₈Ga₀.₂O₂.₃ on Si", "family": "amorphous insulators on silicon, germanium and other cubic channels", "design": {"channel": "Si", "host": "Nb", "guest": "Ga", "share": 0.2, "nitrogen": 0}, "what": "one cell of amorphous Nb₀.₈Ga₀.₂O₂.₃", "formula": "Ga6Nb24O69", "method": "Quenched from the melt with the learned potential PET-MAD, which also gave the vibrations, and relaxed with its cell in r²SCAN (our DFT code). The gap with vibrations is from one snapshot, so its difference from the gap at rest is noisy. A gap is at Γ. It passes over one filled level for every 20 anions, and up to as many empty ones that are spread over fewer than ten atoms. The number of empty levels that are passed over is 0 in r²SCAN, 0 in HSE06, and in dielectric-dependent PBE0 0 at rest and 1 in the snapshot. So those four gaps may not all end on the same level. With no empty level passed over in each, and the same filled ones, the gaps would be 3.54, 4.58, 5.54 and 5.01 eV. Our DFT code is version 0.2.0, and VASP is version 6.6.1, in our patched build r10. PET-MAD gives forces in two ways, as the gradient of its energy and by a quicker direct prediction, which needn't agree with it. This cell was quenched with the gradient, and the glasses in the method's own check against measurements with the direct forces. The optical permittivity is from r²SCAN in VASP.", "check_against_measurements": {"summary": "This method failed its check, against internal photoemission from one group on 12 channels and photoemission from seven groups on silicon. Between channels, a change in the insulator's conduction edge over the channel's valence edge was 0.68 eV off (root mean square), where 0.5 was allowed and predicting no change gives 0.70. A change of insulator was 0.69 eV off for electrons, against 0.64, and 0.87 for holes, against 0.92. Without silica, both were about twice as far off as predicting no change. Against internal photoemission, the conduction edges of insulators other than silica lay 0.5 eV too low on silicon, on average, and 0.5 eV too high on germanium. Barriers for holes were 0.7 eV too high on average, and Al₂O₃'s and HfO₂'s on silicon 0.9 to 2.3 eV too high. Nine of the alloy channels weren't compared, SiGe among them. The channel's gap, which the barrier for electrons subtracts, is unchecked, as are the density, the permittivity and the bonds.", "properties": {}}, "caveats": ["By our own rule, a cell is partly crystallised if its cations' strongest Bragg peak is over half a perfect crystal's. Glassy ones have 0.15 to 0.4 of it, and some lie between.", "The hybrid's gaps of these glasses can miss those of real films by about 2 eV either way. Silica's is 9.9 eV against a measured 8.9 (Afanas'ev and Stesmans, 2000)."], "quench_ps": 14.4, "partly_crystallised": false, "density_g_cm3": 3.787, "optical_permittivity_zz": 3.694, "gap_ev": {"r2scan": 3.544, "hse06": 4.584, "dielectric_dependent_pbe0": 5.537, "dielectric_dependent_pbe0_with_vibrations": 5.207}, "cations": {"Ga": {"anions_around": 4.167, "median_bond_angstrom": 1.841}, "Nb": {"anions_around": 5.292, "median_bond_angstrom": 1.923}}, "largest_force_left_ev_angstrom": 0.045, "structure_from_learned_potential": {"lattice_angstrom": [[11.835, 0.0, 0.0], [0.0, 11.835, 0.0], [0.0, 0.0, 11.835]], "sites_fractional": [["Ga", 0.987, 0.9214, 0.4355], ["O", 0.8057, 0.898, 0.475], ["O", 0.0273, 0.3093, 0.3939], ["O", 0.4542, 0.2213, 0.8827], ["Nb", 0.184, 0.0707, 0.0917], ["Nb", 0.377, 0.7807, 0.7498], ["Nb", 0.0443, 0.7558, 0.6366], ["Nb", 0.3137, 0.2032, 0.5637], ["O", 0.0088, 0.2043, 0.6303], ["O", 0.9879, 0.354, 0.1323], ["O", 0.5912, 0.0182, 0.4333], ["Nb", 0.9337, 0.6903, 0.3289], ["O", 0.8849, 0.8535, 0.9411], ["O", 0.9031, 0.2962, 0.9559], ["O", 0.3866, 0.6456, 0.646], ["Nb", 0.1458, 0.5916, 0.1461], ["Nb", 0.3232, 0.5077, 0.609], ["O", 0.1968, 0.7664, 0.603], ["Ga", 0.063, 0.3346, 0.9897], ["O", 0.9573, 0.8408, 0.3008], ["O", 0.7687, 0.0484, 0.2775], ["O", 0.6632, 0.9369, 0.0579], ["O", 0.3248, 0.9253, 0.7861], ["O", 0.3811, 0.4473, 0.9182], ["O", 0.3077, 0.0606, 0.9818], ["Ga", 0.6538, 0.6549, 0.3989], ["O", 0.9893, 0.0676, 0.8415], ["O", 0.9909, 0.8917, 0.5962], ["Nb", 0.7284, 0.2748, 0.6448], ["Nb", 0.3961, 0.0659, 0.8537], ["Ga", 0.038, 0.1818, 0.4803], ["O", 0.2286, 0.5095, 0.7472], ["O", 0.2348, 0.5791, 0.4832], ["O", 0.5538, 0.0779, 0.2074], ["Nb", 0.9727, 0.2095, 0.7815], ["Nb", 0.2304, 0.0204, 0.3301], ["O", 0.7817, 0.6906, 0.3237], ["Nb", 0.5005, 0.3651, 0.8285], ["O", 0.4612, 0.8645, 0.6127], ["O", 0.7091, 0.611, 0.5398], ["Nb", 0.4768, 0.1413, 0.3264], ["O", 0.4345, 0.4223, 0.7022], ["O", 0.0478, 0.7429, 0.7977], ["O", 0.6756, 0.3779, 0.5132], ["O", 0.5218, 0.9875, 0.8872], ["O", 0.5504, 0.2865, 0.3053], ["Nb", 0.8195, 0.333, 0.0894], ["O", 0.3375, 0.163, 0.2704], ["O", 0.1224, 0.1009, 0.2495], ["O", 0.8337, 0.3593, 0.2569], ["O", 0.0502, 0.6893, 0.0441], ["O", 0.1436, 0.2107, 0.0428], ["Nb", 0.553, 0.4001, 0.4172], ["O", 0.0362, 0.7101, 0.4644], ["O", 0.1261, 0.482, 0.9839], ["Nb", 0.9537, 0.7167, 0.9243], ["Nb", 0.2097, 0.7238, 0.4283], ["O", 0.0815, 0.9706, 0.0391], ["O", 0.7485, 0.1542, 0.5443], ["O", 0.3492, 0.7939, 0.4133], ["O", 0.3806, 0.0183, 0.4182], ["O", 0.8461, 0.6093, 0.8955], ["O", 0.0838, 0.3036, 0.8349], ["O", 0.6992, 0.225, 0.0904], ["O", 0.1683, 0.6921, 0.275], ["O", 0.2909, 0.6917, 0.8549], ["Nb", 0.8391, 0.5307, 0.5621], ["O", 0.8358, 0.4044, 0.656], ["Nb", 0.7098, 0.0669, 0.1303], ["Ga", 0.9454, 0.9934, 0.9691], ["O", 0.7567, 0.469, 0.0627], ["Nb", 0.478, 0.8867, 0.4651], ["O", 0.4475, 0.8171, 0.0624], ["Nb", 0.9818, 0.4117, 0.2876], ["O", 0.5951, 0.527, 0.3381], ["O", 0.6424, 0.6938, 0.9928], ["O", 0.1474, 0.9044, 0.4099], ["Nb", 0.5623, 0.8311, 0.9775], ["O", 0.2733, 0.9591, 0.1965], ["O", 0.853, 0.0684, 0.0623], ["Nb", 0.7571, 0.0327, 0.4351], ["O", 0.3471, 0.1332, 0.6995], ["O", 0.9302, 0.6307, 0.6386], ["O", 0.9149, 0.5187, 0.4222], ["O", 0.8104, 0.216, 0.7656], ["O", 0.9687, 0.5832, 0.2183], ["O", 0.4275, 0.4619, 0.486], ["O", 0.9407, 0.0701, 0.4342], ["Ga", 0.7048, 0.5627, 0.9506], ["O", 0.5093, 0.7745, 0.8233], ["O", 0.575, 0.7828, 0.405], ["Nb", 0.2586, 0.5403, 0.9035], ["O", 0.2779, 0.603, 0.0687], ["O", 0.5943, 0.2733, 0.7162], ["O", 0.1396, 0.4608, 0.2332], ["O", 0.1904, 0.1349, 0.4775], ["O", 0.6196, 0.4571, 0.8739], ["O", 0.4489, 0.2286, 0.4855], ["O", 0.2561, 0.3418, 0.5863]]}, "structure_after_r2scan": {"lattice_angstrom": [[12.136, -0.201, 0.087], [-0.201, 11.555, 0.116], [0.087, 0.116, 11.736]], "sites_fractional": [["Ga", 0.9965, 0.9236, 0.4206], ["O", 0.7671, 0.8916, 0.4816], ["O", 0.0224, 0.3059, 0.3892], ["O", 0.4455, 0.2238, 0.8884], ["Nb", 0.1837, 0.0766, 0.0951], ["Nb", 0.3843, 0.7832, 0.7515], ["Nb", 0.0315, 0.744, 0.6297], ["Nb", 0.322, 0.1961, 0.5552], ["O", 0.9967, 0.1975, 0.628], ["O", 0.9864, 0.3387, 0.1204], ["O", 0.5818, 0.0215, 0.4211], ["Nb", 0.9333, 0.6816, 0.3261], ["O", 0.8843, 0.8667, 0.9659], ["O", 0.9074, 0.3044, 0.9332], ["O", 0.3817, 0.6574, 0.6405], ["Nb", 0.1445, 0.5935, 0.1393], ["Nb", 0.3331, 0.5069, 0.6038], ["O", 0.1802, 0.7578, 0.5948], ["Ga", 0.0662, 0.3337, 0.9804], ["O", 0.9579, 0.8385, 0.2964], ["O", 0.7564, 0.0375, 0.2712], ["O", 0.6743, 0.9461, 0.0395], ["O", 0.3252, 0.9258, 0.778], ["O", 0.3807, 0.4493, 0.9218], ["O", 0.2969, 0.0497, 0.9781], ["Ga", 0.6625, 0.6624, 0.4137], ["O", 0.9853, 0.0753, 0.8532], ["O", 0.9714, 0.8731, 0.5721], ["Nb", 0.7272, 0.2581, 0.6603], ["Nb", 0.3922, 0.0666, 0.8554], ["Ga", 0.0382, 0.1794, 0.4808], ["O", 0.2395, 0.5027, 0.7438], ["O", 0.2455, 0.5756, 0.4758], ["O", 0.5506, 0.0796, 0.2004], ["Nb", 0.9656, 0.215, 0.7819], ["Nb", 0.2409, 0.0267, 0.3345], ["O", 0.7855, 0.6919, 0.3283], ["Nb", 0.5006, 0.3714, 0.8344], ["O", 0.4703, 0.8735, 0.6151], ["O", 0.7206, 0.6117, 0.5508], ["Nb", 0.4881, 0.1462, 0.3308], ["O", 0.442, 0.4343, 0.7068], ["O", 0.0296, 0.7612, 0.7912], ["O", 0.69, 0.3818, 0.5247], ["O", 0.513, 0.9889, 0.8909], ["O", 0.5732, 0.2879, 0.3099], ["Nb", 0.8231, 0.3149, 0.0742], ["O", 0.3508, 0.1724, 0.2806], ["O", 0.1361, 0.1109, 0.2564], ["O", 0.835, 0.3339, 0.245], ["O", 0.0518, 0.694, 0.041], ["O", 0.1565, 0.2201, 0.0395], ["Nb", 0.5675, 0.3976, 0.429], ["O", 0.0368, 0.6922, 0.454], ["O", 0.1248, 0.4856, 0.9765], ["Nb", 0.9517, 0.7334, 0.9298], ["Nb", 0.2076, 0.7211, 0.4255], ["O", 0.0681, 0.9837, 0.0586], ["O", 0.733, 0.146, 0.5461], ["O", 0.342, 0.8075, 0.411], ["O", 0.3765, 0.0337, 0.4381], ["O", 0.8447, 0.624, 0.9011], ["O", 0.088, 0.3009, 0.8257], ["O", 0.6835, 0.2295, 0.0734], ["O", 0.1675, 0.6909, 0.2708], ["O", 0.2869, 0.6943, 0.8511], ["Nb", 0.833, 0.5095, 0.5616], ["O", 0.842, 0.3827, 0.6686], ["Nb", 0.6965, 0.0734, 0.1271], ["Ga", 0.9359, 0.0153, 0.991], ["O", 0.7704, 0.4586, 0.0564], ["Nb", 0.4765, 0.8882, 0.4647], ["O", 0.4616, 0.8194, 0.0774], ["Nb", 0.9753, 0.4014, 0.2753], ["O", 0.6126, 0.527, 0.3489], ["O", 0.6445, 0.6944, 0.0028], ["O", 0.1476, 0.9053, 0.4059], ["Nb", 0.566, 0.8306, 0.9796], ["O", 0.2785, 0.9682, 0.1981], ["O", 0.8518, 0.1104, 0.0733], ["Nb", 0.7579, 0.0317, 0.4325], ["O", 0.3521, 0.1371, 0.6955], ["O", 0.936, 0.6049, 0.636], ["O", 0.9009, 0.505, 0.4172], ["O", 0.7998, 0.185, 0.7745], ["O", 0.964, 0.5747, 0.2133], ["O", 0.4459, 0.4718, 0.4915], ["O", 0.9342, 0.0659, 0.4299], ["Ga", 0.7094, 0.5645, 0.96], ["O", 0.5096, 0.768, 0.8309], ["O", 0.5655, 0.7744, 0.4146], ["Nb", 0.2604, 0.5378, 0.9002], ["O", 0.2758, 0.6058, 0.066], ["O", 0.5944, 0.2765, 0.7279], ["O", 0.1309, 0.4546, 0.2221], ["O", 0.186, 0.1352, 0.4811], ["O", 0.6172, 0.4646, 0.8827], ["O", 0.4619, 0.2396, 0.4862], ["O", 0.272, 0.3397, 0.5766]]}, "run_times": ["r²SCAN and HSE06 on the channel's crystal in our DFT code (8 atoms): 26 s on 16 vCPUs (Intel Xeon).", "melt and quench of the insulator on the channel with PET-MAD, 10 runs (216 atoms): 612 to 1,655 s each on 16 vCPUs (AMD EPYC, Intel Xeon).", "r²SCAN relaxation of the stack in our DFT code, 10 runs (216 atoms): 164 to 648 s each on 16 vCPUs (AMD EPYC, Intel Xeon).", "melt, quench and vibrations of the glass with PET-MAD, on its energy's gradient, 6 runs (99 atoms): 2,576 to 3,995 s each on 4 vCPUs (AMD EPYC).", "r²SCAN relaxation of the glass in our DFT code, 6 runs (99 atoms): 211 to 701 s each on 16 vCPUs (AMD EPYC, Intel Xeon).", "levels of the glass in our DFT code, once with HSE06 and twice with dielectric-dependent PBE0, 6 runs (99 atoms): 217 to 633 s each on 16 vCPUs (AMD EPYC, Intel Xeon)."]}